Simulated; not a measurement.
{"formula": "C2H5O2N", "space_group": "P3_1", "property": "spin–orbit splittings at the band edges", "method": {"name": "r²SCAN with spin–orbit coupling", "program": "dft", "known_error": "In our tests on 11 semiconductors with no atom heavier than tellurium, r²SCAN's split-off energies were typically 5% under the measured ones (in Carrier and Wei, arXiv:cond-mat/0403409), while its gaps are usually too narrow, and its spin splittings have had only one test against measurement (Sakano et al., arXiv:1205.3005)."}, "notes": ["The bands, and so the gap, were made self-consistent with spin–orbit coupling, with no atom moved.", "Coordinates of k are in the reciprocal axes of the conventional cell.", "The remaining notes are on the crystal's structure and ground state.", "In a crystal of molecules, the gap in r²SCAN+rVV10 was typically 35 to 45% narrower than by G₀W₀ in our tests."], "structure": {"cell": {"a": 6.888, "c": 5.458}, "sites": [["C", "3a", -0.0024, 0.3924, 0], ["C", "3a", 0.4264, 0.0284, 0.9434], ["H", "3a", 0.0178, 0.2507, 0.593], ["H", "3a", 0.076, 0.5666, 0.3499], ["H", "3a", 0.0981, 0.8057, 0.0228], ["H", "3a", 0.1552, 0.0742, 0.0123], ["H", "3a", 0.5478, 0.2031, 0.9843], ["O", "3a", 0.0137, 0.232, 0.9111], ["O", "3a", 0.456, 0.4485, 0.2118], ["N", "3a", 0.0295, 0.2445, 0.402]], "relaxed_in": "r²SCAN+rVV10", "starting_structure": "a measured one from the Crystallography Open Database"}, "values": {"r²SCAN_gap_without_the_coupling_eV": 5.53, "r²SCAN_gap_with_the_coupling_eV": 5.53, "valence_top_at": "near k = (0.03, −0.01, 0.22)", "conduction_bottom_at": "A", "valence_spin_splitting_meV": 2, "conduction_spin_splitting_meV": 0, "conduction_spin_splitting_coefficient_α_eV_Å": "under 0.05"}, "measured": ["Measured: optical gap 4.86 eV (UV-vis transmission)."], "ground_state": {"method": "r²SCAN+rVV10", "program": "dft", "energy_above_hull_meV_per_atom": 89, "magnetic_order": "none"}, "notes_on_the_results": {"notes": ["Without the coupling, neither edge is a threefold level that lies clear of the other bands, so no split-off energy is given.", "Spins at the valence edge: the band's two branches lie 2.0 meV apart. The edge is a valley away from the k-points at which time reversal makes them meet, so it has no linear coefficient.", "Spins at the conduction edge: the band's two branches lie within 1 meV of each other. Near A they have no splitting that is linear in k, or one with a coefficient under 0.05 eV Å."]}, "run_times": {"this_property": ["r²SCAN single point (30 atoms, 48 k-points): 16 s on 4 vCPUs (Intel Xeon).", "r²SCAN single point (30 atoms, 180 k-points): 11 s on 16 vCPUs (Intel Xeon).", "r²SCAN single point with band energies, 2 runs (30 atoms, 48 k-points): 9 s (bands at 32 k-points) and 12 s (bands at 64 k-points) on 16 vCPUs (Intel Xeon).", "r²SCAN+SOC single point with band energies (30 atoms, 48 k-points, with a search for the band edges over many further k-points): 14 s on 16 vCPUs (AMD EPYC).", "Together these used 13 vCPU-minutes."]}}